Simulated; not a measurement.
{"material": "amorphous Sb₈Te₈₂Se₁₀", "nominal_atomic_percent": {"Sb": 8.0, "Se": 10.0, "Te": 82.0}, "how_its_cells_were_made": "A learned potential (a NEP) cooled 6 melts of about 100 atoms (starting temperature 1200 K) at 0.7 to 2.1 K/ps, under 0.3 GPa, and another, PET-MAD, annealed them. VASP, in r²SCAN+rVV10 without spin, then relaxed each glass's atoms and volume at 0 K. The melts were cooled under a load, which was chosen to bring six trial glasses near their measured densities. So fast a quench leaves more disorder than a real glass has, and the composition may really crystallise or unmix.", "cell": "Number 4 of 6. One cell's values scatter about the glass's.", "atoms_in_the_cell": {"Sb": 8, "Se": 10, "Te": 82}, "structure": {"method": "A learned potential's quench, last relaxed in r²SCAN+rVV10 by our DFT code.", "cubic_cell_side_angstrom": 15.237, "positions_angstrom": {"Sb": [[10.74, 0.28, 2.12], [5.31, 4.7, 12.18], [5.47, 3.23, 4.78], [13.24, 8.97, 7.11], [4.64, 6.92, 5.76], [11.17, 5.2, 7.8], [14.77, 13.96, 7.71], [11.73, 12.81, 5.85]], "Se": [[3.48, 4.56, 5.89], [5.32, 7.13, 8.27], [11.25, 6.69, 0.74], [3.67, 13.45, 10.85], [12.2, 7.29, 8.87], [10.58, 12.13, 12.57], [14.25, 12.06, 5.96], [10.02, 13.1, 1.35], [8.84, 13.57, 13.17], [12.13, 14.82, 7.42]], "Te": [[2.66, 1.37, 7.49], [0.5, 3.46, 0.5], [4.4, 9.16, 2.53], [4.89, 13.62, 2.57], [0.08, 6.66, 6.16], [13.2, 2.94, 1.6], [7.97, 4.96, 1.26], [11.04, 2.9, 10.75], [14.06, 8.83, 3.54], [12.29, 12.39, 0.25], [7.75, 1.59, 13.43], [10.02, 2.48, 14.72], [8.56, 9.41, 6.19], [1.24, 8.56, 13.35], [0.77, 0.51, 5.64], [13.48, 11.89, 9.93], [3.29, 0.43, 12.29], [8.58, 12.64, 7.52], [8.38, 6.02, 4.01], [0.78, 5.2, 8.46], [14.47, 2.98, 12.19], [13.93, 2.92, 5.39], [11.51, 8.91, 4.88], [0.51, 10.34, 9.33], [2.26, 12.46, 7.8], [7.3, 13.69, 10.99], [3.51, 1.87, 2.8], [11.89, 0.98, 13.25], [5.87, 13.17, 8.1], [11.4, 10.96, 8.31], [14.58, 6.3, 2.5], [6.3, 10.08, 11.0], [8.46, 6.5, 7.0], [1.3, 14.72, 14.15], [9.57, 6.13, 13.01], [9.51, 14.48, 9.41], [3.99, 7.2, 12.0], [4.02, 11.28, 14.44], [5.26, 5.25, 1.75], [5.02, 0.79, 6.22], [14.9, 0.8, 10.4], [14.56, 10.58, 14.0], [12.15, 5.23, 5.12], [8.72, 9.05, 10.09], [2.55, 12.46, 5.03], [13.06, 14.61, 3.74], [7.38, 10.87, 14.7], [8.24, 6.34, 10.63], [7.39, 8.15, 0.21], [9.98, 3.3, 4.08], [9.89, 9.64, 13.28], [8.25, 2.65, 10.83], [8.32, 14.82, 4.89], [2.8, 11.29, 11.95], [3.11, 3.41, 13.62], [1.6, 11.88, 0.59], [7.69, 8.82, 3.62], [1.72, 9.42, 2.03], [12.59, 8.95, 12.53], [2.89, 7.62, 9.37], [4.59, 7.31, 15.18], [13.65, 7.01, 15.17], [4.81, 14.57, 15.15], [10.24, 9.05, 0.88], [14.59, 14.03, 12.3], [5.22, 2.06, 0.49], [13.9, 3.33, 8.13], [1.33, 4.71, 11.81], [5.31, 10.47, 8.5], [7.44, 12.79, 3.15], [5.53, 1.32, 10.4], [4.58, 3.88, 9.63], [0.12, 7.8, 10.9], [7.51, 3.64, 7.43], [13.71, 12.11, 2.63], [1.95, 4.18, 2.75], [12.03, 5.19, 12.05], [13.14, 0.25, 0.49], [7.83, 1.57, 2.93], [4.58, 10.53, 5.09], [9.71, 2.14, 6.61], [2.3, 8.51, 6.07]]}}, "density": {"method": "The volume that VASP's r²SCAN+rVV10 gave after the learned potential's quench.", "known_error": "It was about 4% under the measured density in 32 chalcogenide glasses and films.", "g_per_cm3": 5.74}, "thermal_conductivity": {"method": "Calculated by the harmonic theory of Allen and Feldman, in r²SCAN+rVV10 without spin, by our plane-wave PAW DFT code. That relaxed the cell's atoms again at its volume, to 0.003 eV/Å, and found its force constants by perturbation theory, at 300 eV and Γ. They were interpolated to 4×4×4 wavevectors, with the long-ranged forces of the Born charges. A mode's diffusivity sums its couplings to the others by the heat flux, and we gave that sum's delta function a Gaussian's standard deviation of 0.26 meV, which is four spacings of the lower half of the modes. The modes have Bose–Einstein statistics, and the structure is frozen at every temperature. Anharmonicity, the long free paths of sound waves, any electrons' heat and a film's interfaces are left out.", "known_error": "It usually reads low, and it failed its check on changes. For about 35 chalcogenide glasses and films at room temperature, it gave a median of about 0.75 of the measured value, and 0.6 to 1.15 for eight in ten. Most bulk selenides read about 0.7, as did Ge₂Sb₂Te₅, the best-measured film, while one laboratory's films and two Te-rich glasses mostly read high. It followed the changes among bulk Ge–Ga–Se glasses, but among like tellurides it did worse than assuming none. Other temperatures are unchecked, and many such glasses soften or crystallise below 600 K.", "at_300_k_w_per_m_k": 0.155, "along_x_y_and_z_at_300_k_w_per_m_k": [0.169, 0.154, 0.142], "by_temperature_w_per_m_k": {"100 K": 0.147, "150 K": 0.152, "200 K": 0.154, "250 K": 0.154, "300 K": 0.155, "400 K": 0.155, "500 K": 0.156, "600 K": 0.156}}, "dielectric_response": {"method": "Perturbation theory in r²SCAN+rVV10 by our DFT code, on one shifted k-point, with the ions' part from the harmonic modes at Γ. One soft mode can dominate that part in a cell.", "known_error": "These weren't checked against measurements, and defect levels in a quenched cell's gap can inflate them. In 99 chalcogenide cells the electronic constant was a median 6% above that of a method in VASP, and the static one 9%. In this cell, the program warned that the k-points may be too few for this response.", "electronic_dielectric_constant": 21.1, "static_dielectric_constant": 54.1, "mean_born_charges_e": {"Sb": 3.67, "Se": -1.84, "Te": -0.13}}, "notes_on_the_results": {"remarks": ["2 of the 6 melts showed Bragg peaks at first, and ended amorphous only when cooled again, faster."]}, "run_times": ["r²SCAN+rVV10 relaxation, perturbation theory with a field and Allen–Feldman sums in our DFT code (100 atoms): 4,640 s on 16 vCPUs (AMD EPYC)."]}